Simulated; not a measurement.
{"formula": "Sr2MgRh4P3", "space_group": "P-4m2", "property": "plasma frequency and Fermi velocity", "method": {"name": "r²SCAN", "program": "The DFT code and BoltzTraP2 26.3.1", "known_error": "In our tests on 28 metals, its plasma frequencies missed the measured ones by 13% in the median and were mostly too high, most of all in the magnets Fe and FeSn, at 1.7 and 2.6 times the measured."}, "notes": ["BoltzTraP2 interpolated the bands from 312 irreducible k-points. The sums over the Fermi surface are at 300 K, without spin–orbit coupling. The plasma frequency is Drude's, unscreened. All electrons are taken to have one mean free path λ, which isn't calculated. Correlations that make electrons heavier are left out."], "values": {"plasma_frequency_eV": 3.39, "rms_fermi_velocity_1e5_m_per_s": 4.45, "resistivity_times_mean_free_path_1e-16_ohm_m2": 20.5, "lowest_plasma_frequency_eV": 3.28, "highest_plasma_frequency_eV": 3.6, "resistivity_times_mean_free_path_along_best_axis_1e-16_ohm_m2": 18.0, "resistivity_times_mean_free_path_along_worst_axis_1e-16_ohm_m2": 22.0}, "structure": {"cell": {"a": 4.113, "c": 10.217}, "sites": [["Sr", "2g", 0, 0.5, 0.2508], ["Mg", "1a", 0, 0, 0], ["Rh", "1c", 0.5, 0.5, 0.5], ["Rh", "1d", 0, 0, 0.5], ["Rh", "2g", 0, 0.5, 0.8549], ["P", "1b", 0.5, 0.5, 0], ["P", "2g", 0, 0.5, 0.6281]], "relaxed_in": "r²SCAN", "starting_structure": "a calculated one from the Alexandria database"}, "ground_state": {"method": "r²SCAN", "program": "dft", "energy_above_hull_meV_per_atom": 101, "magnetic_order": "none"}, "notes_on_the_results": {"notes": ["The plasma frequency is 3.28 eV in the ab plane and 3.60 along c, with a root mean square of 3.39. On their own k-mesh, these sums have 0.38 states per eV and atom at the Fermi level.", "The resistivity times λ is 22.0 × 10⁻¹⁶ Ω m² in the ab plane and 18.0 along c, with a harmonic mean of 20.5."]}, "run_times": {"this_property": ["r²SCAN single point with band energies (10 atoms, 256 k-points, bands at 56 k-points): 37 s on 4 vCPUs (Intel Xeon).", "r²SCAN single point with band energies, 4 runs (10 atoms, 256 k-points): from 8 s (bands at 126 k-points) to 23 s (bands at 320 k-points) on 16 vCPUs (AMD EPYC), summing to 60 s.", "BoltzTraP2, band interpolation and Boltzmann transport, 3 runs (10 atoms, 8 bands): from 3 s (56 irreducible k-points) to 4 s (126 irreducible k-points) on 4 vCPUs (AMD EPYC), summing to 10 s.", "Together these used 19 vCPU-minutes."]}}